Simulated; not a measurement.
{"formula": "SiO2", "space_group": "P4_12_12", "property": "relaxed structure and formation energy", "method": {"name": "r²SCAN", "program": "dft", "known_error": "On oxides and halides in our tests, it missed measured formation enthalpies by 0.07 eV per atom and volumes by 1% on average. Its competing phases and elements may have used one too. Put on one zero, their energies agreed within 0.13 meV per atom in nine of ten, but about one magnetic run in fifty ended in another state."}, "notes": ["A learned potential took the relaxation's first steps, and DFT finished it. No distortion of lower symmetry was looked for, except any that an order of spins or orbitals brings, so the crystal may be unstable against one.", "The hull is built from a list of measured and predicted phases of these elements, in the same method. Most of those were relaxed by a learned potential and then loosely by DFT, which in a few left the potential's cell as it was.", "The formation energy is relative to diamond Si and O₂ molecules.", "A real form can lie above another if it is made at high pressure or temperature. DFT can also misrank two forms, as r²SCAN puts rutile above anatase, and hcp Co above bcc.", "The gap in r²SCAN is typically 20 to 30% too narrow, by our tests."], "structure": {"cell": {"a": 4.984, "c": 6.926}, "sites": [["Si", "4a", 0.1982, 0.1982, 0], ["O", "8b", 0.1081, 0.7616, 0.4309]], "relaxed_in": "r²SCAN", "before_relaxation": {"source": "a measured one from the Crystallography Open Database", "space_group": "P4_12_12", "cell": {"a": 4.971, "c": 6.928}, "sites": [["Si", "4a", 0.1995, 0.1995, 0], ["O", "8b", 0.1037, 0.7608, 0.4286]]}}, "values": {"formation_energy_eV_per_atom": -3.015, "energy_above_hull_meV_per_atom": 7, "cohesive_energy_eV_per_atom": 6.46, "band_gap_eV": 6.34, "gap_is_direct": true, "least_direct_gap_eV": 6.34, "density_g_per_cm3": 2.32, "volume_Å3_per_atom": 14.34, "magnetic_order": "none", "dimensions_of_bonding": 3, "is_polar": false, "nearest_neighbours_Å": {"Si–O": 1.61}, "neighbours": {"Si": "4 O at 1.61 Å [SiO₄ tetrahedron]", "O": "2 Si at 1.61 Å (145° apart)"}, "shortest_distances_of_other_pairs_Å": {"Si–Si": 3.08}, "lowest_mixture_of_other_formulas": [{"formula": "Si6O13", "space_group": "C2/m", "share_of_atoms": 0.745, "formation_energy_eV_per_atom": -2.693, "structure_is_from": "the Materials Project"}, {"formula": "Si5O8", "space_group": "P1", "share_of_atoms": 0.255, "formation_energy_eV_per_atom": -2.453, "structure_is_from": "the Materials Project"}], "energy_above_that_mixture_meV_per_atom": -383}, "measured": ["Measured at 296 K: a = 4.971 Å and c = 6.928 Å (Pluth et al., Journal of Applied Physics, 1985; COD 9009686). The relaxed volume is 0.5% larger. In the measured cell, the relaxed fractional coordinates put every atom within 0.03 Å of its measured place.", "The measured enthalpy of formation is −3.138 eV per atom, at room temperature, taken here to be of the form with space group P4_12_12 (quoted by Friedrich et al., arXiv:1811.08952, 2018).", "The measured bulk modulus is 11.5 ± 0.7 GPa, by x-ray diffraction under pressure, on a single crystal (Downs and Palmer, American Mineralogist, 1994).", "Another published value of the bulk modulus is 16.4 GPa, a Voigt–Reuss–Hill average, at room temperature, from elastic constants by Brillouin scattering, on a single crystal (assessed by Pabst and Gregorová, Ceramics – Silikáty, 2013).", "The measured isotropic shear modulus is 39.1 GPa, a Voigt–Reuss–Hill average, at room temperature, from elastic constants by Brillouin scattering, on a single crystal (assessed by Pabst and Gregorová, Ceramics – Silikáty, 2013).", "The measured isotropic Young's modulus is 65.2 GPa, a Voigt–Reuss–Hill average, at room temperature, from elastic constants by Brillouin scattering, on a single crystal (assessed by Pabst and Gregorová, Ceramics – Silikáty, 2013).", "The measured isotropic Poisson's ratio is −0.164, a Voigt–Reuss–Hill average, at room temperature, from elastic constants by Brillouin scattering, on a single crystal (assessed by Pabst and Gregorová, Ceramics – Silikáty, 2013).", "The measured heat capacity is 14.98 J/(K·mol of atoms), at 298 K (assessed by Robie and Hemingway, U.S. Geological Survey Bulletin 2131, 1995).", "The measured standard entropy is 14.47 J/(K·mol of atoms), at 298 K (assessed by Robie and Hemingway, U.S. Geological Survey Bulletin 2131, 1995).", "The measured highest infrared-active phonon that isn't an LO mode is 1196 cm⁻¹, by infrared spectroscopy, on a powder (quoted by Coh and Vanderbilt, arXiv:0806.3737, 2008).", "The measured electronic permittivity is 2.2, along c (quoted by Donadio et al., arXiv:cond-mat/0308077, 2003).", "The measured electronic permittivity is 2.21, in the basal plane (quoted by Donadio et al., arXiv:cond-mat/0308077, 2003).", "The measured refractive index is 1.484, for light polarised along c (Swanson and Tatge, 1953).", "The measured refractive index is 1.486, for light polarised in the basal plane (Swanson and Tatge, 1953).", "The measured quadrupole coupling of its O atoms is 5.3 MHz, for ¹⁷O (quoted by Maher, thesis, 2012).", "The measured isotropic chemical shift of its O atoms is 40 ppm, relative to liquid water, by ¹⁷O NMR (quoted by Pedone et al., Journal of Chemical Theory and Computation, 2008).", "The measured isotropic chemical shift of its Si atoms is −108.5 ppm, relative to tetramethylsilane, by ²⁹Si NMR (quoted by Pedone et al., Journal of Chemical Theory and Computation, 2008).", "The measured asymmetry of the field gradient of its O atoms is 0.125 (quoted by Maher, thesis, 2012).", "The measured elastic constants are C₁₁ = 59.4 GPa, C₁₂ = 3.8 GPa, C₁₃ = −4.4 GPa, C₃₃ = 42.4 GPa, C₄₄ = 67.2 GPa and C₆₆ = 25.7 GPa, at room temperature, by Brillouin scattering, on a single crystal (quoted by Pabst and Gregorová, Ceramics – Silikáty, 2013).", "A measured enthalpy of formation is usually for about 298 K, and from the elements in their standard states. It includes zero-point motion and the heat that the compound and its elements take up from 0 K, which a calculated formation energy leaves out.", "Measured on SiO2 (phase not stated): band gap 9.0 eV (indirect).", "Measured on SiO2 (phase not stated): band gap 9.0 eV (300 K).", "Measured on SiO2 (quartz, P3121): band gap 9.3 eV (single crystal, 298 K, indirect).", "Measured: cohesive energy 1855.3 kJ/mol (α-cristobalite, 298 K, enthalpy of atomisation from thermochemical data).", "Measured: density 2.26 g/cm³ (cristobalite, X-ray density, phase in fly ash sintered at 1200 C, X-ray diffraction).", "Measured: density 2.3 g/cm³ (cristobalite, listed as specific gravity).", "Measured: formation enthalpy -909.5 kJ/mol, or -3.142 eV/atom (α-cristobalite, 298 K).", "Measured: formation enthalpy -909.5 kJ/mol (α-cristobalite, 298 K).", "Measured on SiO2 (P42/mnm): optical gap 8.75 eV (single crystal, 290 K, optical absorption threshold).", "Measured: volume 14.36 Å³/atom (301 K, diffraction).", "Measured: volume 14.27 Å³/atom (diffraction).", "Measured: volume 14.40 Å³/atom (338 K, diffraction)."], "notes_on_the_results": {"notes": ["Through its 4 O, Si shares corners with 4 Si (Si–O–Si 145°).", "The crystal lies 7 meV per atom above another structure of this formula, a measured one (COD 9005017) in space group P3_221. That structure has a formation energy of −3.021 eV per atom and 12.6 Å³ per atom, and is listed with 9 atoms in its primitive cell. On its own mesh of k-points, that structure's gap is 6.6 eV in r²SCAN.", "No moments survive from a start with parallel spins.", "The band gap is direct, at Γ."]}, "run_times": {"relaxation_and_ground_state": ["r²SCAN single point, 2 runs (12 atoms): 12 s (216 k-points) and 16 s (64 k-points, spin-polarised) on 4 vCPUs (Intel Xeon).", "r²SCAN relaxation (12 atoms, 64 k-points, 6 steps): 11 s on 4 vCPUs (Intel Xeon).", "r²SCAN single point with band energies, 2 runs (12 atoms, 64 k-points): 10 s (bands at 3 k-points) and 22 s (bands at 58 k-points) on 4 vCPUs (Intel Xeon).", "Together these used 4.7 vCPU-minutes."]}}